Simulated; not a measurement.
{"case": "B in place of Si at the interface of PtSi(001) on Si(001)", "method": "The results below are calculated by density functional theory, and not measured. Each follows the name of its functional. The learned potential PET-MAD relaxed 322 starting structures. From its lowest and displacements of the best, r²SCAN in our DFT code (PAW, 500 eV, Gaussian smearing of 0.1 eV) relaxed 34 to 0.02 eV/Å on a shifted 2×2 k-mesh, and gave the listed sites' values on 4×4. The slab has a dipole correction. Its two ends are held, at the distance that PET-MAD's relaxation or else the clean cell gave, unless r²SCAN's stress across it was over 0.3 GPa and so reset that. HSE06, also in our DFT code, ran on the whole cell at r²SCAN's structures. Its value is its difference from r²SCAN on 2×2, added to r²SCAN's. Taking that on 2×2 with another shift instead moves the energies and shifts that are given by up to 0.02 eV. Band edges are the bulk crystal's in the same functional, placed in the cell by the potential at its atoms. A site has spin only where a moment is given. Nothing has spin–orbit coupling.", "check_against_measurements": "This method failed its check against measurements: r²SCAN missed 14 segregation and partition energies at silicides and germanides by 0.46 eV (root mean square), against 0.28 eV for guessing zero, though nearly all of those rest on one study each and about half weren't at equilibrium. Its shifts at the lowest site missed 22 measured changes in the effective barrier, mostly at unknown densities of dopant, by 0.26 eV, against 0.29 eV for guessing no change, and had the right sign for only 11 of the 15 that were 0.1 eV or more. No measurement tested the segregation energy from the semiconductor's interior, which site is lowest, the barriers themselves, or any value in HSE06 or at the lower density.", "numerical_checks": "In 24 cases at contacts, r²SCAN single points in VASP came within 0.08 eV of our DFT code's for one segregation energy each and any shift, and a finer k-mesh moved those by up to 0.04 eV. A longer search found no lower site for that energy but for a form of Se in Si that only a dense sheet can take. A slab thinner by a fifth moved four dopants' energies at one contact by up to 0.07 eV from the semiconductor's interior and 0.13 eV from the metal's.", "limits": "This is one ordered interface at 0 K, with one dopant atom in each cell. It has no steps, dislocations, vacancies, clusters or second phases, which can dominate a real sample, and nothing tests whether so much of the dopant would dissolve.", "interface": "Calculated figures here are r²SCAN's, unless another method is named. PtSi (MnP type, space group Pnma, with a = 5.61, b = 3.61 and c = 5.95 Å before straining) is laid with its (001) face on Si(001), and its [0 1 0] direction along the semiconductor's [1 0 0]. The semiconductor has r²SCAN's own lattice, and the contact is strained to fit it, by +0.5% along that direction and −3.0% across it. That leaves it under a mean compression of 2.9 GPa, which a relaxed film lacks. That stress raises a dopant's energy inside the contact by about 0.09 eV for each 5 Å³ that it adds, and does the opposite for one that shrinks the crystal. This orientation was picked because it fits a small cell, and needn't be the one in which a real film grows. Inside the contact, atoms have relaxed 0.07 Å (root mean square) off the strained crystal's sites. The Si ends in a plane of 8 Si, with 2 bonds between those atoms. The next plane has 2 Si, and the one over it 6 Si. The bonds from the semiconductor to the contact, up to 1.2 times the sum of the covalent radii, are 10 Si–Si of 2.32 to 2.49 Å and 2 Si–Pt of 2.44 Å. The contact lacks 1 Pt, whose site 2.6 Å over the boundary is empty. The slab has 29 Å of the semiconductor under 15 Å of the contact. The contact's far face is held on the strained crystal's sites, and is bare. Hydrogen closes every bond of the semiconductor's far face. The learned potential PET-MAD searched over where each crystal ends and how the two lie, with single atoms of Pt and Si added or removed, and r²SCAN relaxed 10 of its lowest structures. The lowest of those was taken. Short anneals with that potential then found no lower arrangement of the same atoms. The search may have missed a lower structure, and kept only abrupt ones, so any mixing or further reaction of the two crystals is left out. The structure wasn't compared with a measured one.", "definitions": "The segregation energy is that of the cell with B on the lowest site found at the interface, less that with it on the lowest found in one side's interior, both in place of Si. It is negative where the dopant prefers the interface, which reaches from about 3.7 Å under the boundary to 3.6 Å over it. The boundary is the height at which Si, below, meets PtSi. The energies in sites count from that lowest site at the interface. Every cell is neutral and has one dopant, so in an interior too the dopants form a sheet. Its carriers can pass to the other side, 1 to 2 nm away, so that reference isn't a bulk crystal's at a set Fermi level. The shift is the doped cell's barrier for electrons less the clean cell's, from the electrostatic potential at the deep atoms of each side, so that it includes any band bending in the first 1 to 2 nm. The barrier for holes changes by as much the other way. A barrier lies between the Fermi level and a band edge of bulk Si, and is negative where the Fermi level is in that band. B was also tried in place of Pt or as an interstitial, with DFT only where the potential put that near the lowest. Sites that replace different atoms are compared at the chemical potentials that the crystals Si and PtSi set.", "warnings": ["There is no value at a lower density, so how far the results are from a lone dopant's is untested.", "Some of these results are doubtful; see the notes after them."], "dopant_density_in_1e14_per_cm2": 0.84, "segregation_energy_eV": {"from the interior of Si": {"r2SCAN": -0.65, "HSE06": -0.83}, "from the interior of PtSi": {"r2SCAN": -1.01, "HSE06": -1.04}}, "electron_barrier_shift_eV": {"r2SCAN": 0.01, "HSE06": 0.04}, "lowest_site_at_the_interface": {"relaxed_in": "r2SCAN", "place": "the first atomic layer of Si", "sort": "in place of Si", "height_over_the_boundary_A": -0.8, "neighbours": "4 Si at 2.02 to 2.06 Å", "replaces_atom": 167}, "partition_energy_eV": {"inside PtSi less inside Si": {"r2SCAN": 0.36, "HSE06": 0.21}}, "barriers_eV": {"r2SCAN": {"clean": {"for electrons": 0.75, "for holes": 0.03}, "doped": {"for electrons": 0.76, "for holes": 0.02}}, "HSE06": {"clean": {"for electrons": 1.0, "for holes": 0.15}, "doped": {"for electrons": 1.04, "for holes": 0.11}}}, "over_all_sorts_of_site_in_r2SCAN": {"lowest_sort": {"at the interface": "in place of Si", "inside Si": "in place of Si", "inside PtSi": "in place of Pt"}, "segregation_energy_eV": {"from the interior of Si": -0.65, "from the interior of PtSi": -0.76}, "electron_barrier_shift_eV": 0.01}, "sites": [{"relaxed_in": "r2SCAN", "place": "the interior of Si", "sort": "in place of Si", "height_over_the_boundary_A": -15.6, "neighbours": "4 Si at 2.08 Å", "replaces_atom": 83, "counts_as_the_interface": false, "energy_eV": {"r2SCAN": 0.65, "HSE06": 0.83}, "raises_the_upper_ends_levels_against_the_lowers_by_eV": {"r2SCAN": -0.12}}, {"relaxed_in": "r2SCAN", "place": "the seventh atomic layer of Si", "sort": "in place of Si", "height_over_the_boundary_A": -8.8, "neighbours": "4 Si at 2.08 Å", "replaces_atom": 106, "counts_as_the_interface": false, "energy_eV": {"r2SCAN": 0.62}}, {"relaxed_in": "r2SCAN", "place": "the third atomic layer of Si", "sort": "in place of Si", "height_over_the_boundary_A": -3.5, "neighbours": "4 Si at 2.05 to 2.07 Å", "replaces_atom": 160, "counts_as_the_interface": true, "energy_eV": {"r2SCAN": 0.43, "HSE06": 0.48}, "electron_barrier_shift_eV": {"r2SCAN": 0.05, "HSE06": 0.17}}, {"relaxed_in": "r2SCAN", "place": "the second atomic layer of Si", "sort": "in place of Si", "height_over_the_boundary_A": -2.1, "neighbours": "4 Si at 2.04 to 2.09 Å", "replaces_atom": 166, "counts_as_the_interface": true, "energy_eV": {"r2SCAN": 0.27}, "electron_barrier_shift_eV": {"r2SCAN": 0.04}}, {"relaxed_in": "r2SCAN", "place": "the second atomic layer of Si", "sort": "in place of Si", "height_over_the_boundary_A": -2.0, "neighbours": "4 Si at 2.06 to 2.09 Å", "replaces_atom": 156, "counts_as_the_interface": true, "energy_eV": {"r2SCAN": 0.34}, "electron_barrier_shift_eV": {"r2SCAN": 0.04}}, {"relaxed_in": "r2SCAN", "place": "the first atomic layer of Si", "sort": "in place of Si", "height_over_the_boundary_A": -0.8, "neighbours": "4 Si at 2.02 to 2.06 Å", "replaces_atom": 167, "counts_as_the_interface": true, "energy_eV": {"r2SCAN": 0.0, "HSE06": 0.0}, "electron_barrier_shift_eV": {"r2SCAN": 0.01, "HSE06": 0.04}}, {"relaxed_in": "r2SCAN", "place": "the first atomic layer of Si", "sort": "in place of Si", "height_over_the_boundary_A": -0.7, "neighbours": "4 Si at 2.02 to 2.08 Å", "replaces_atom": 157, "counts_as_the_interface": true, "energy_eV": {"r2SCAN": 0.07, "HSE06": 0.04}, "electron_barrier_shift_eV": {"r2SCAN": 0.01, "HSE06": 0.02}}, {"relaxed_in": "r2SCAN", "place": "the interior of PtSi", "sort": "in place of Pt", "height_over_the_boundary_A": 8.4, "neighbours": "4 Si at 2.00 to 2.15 Å and 1 Pt at 2.20 Å", "replaces_atom": 276, "moved_off_that_site_A": 0.9, "largest_move_of_another_atom_A": 0.6, "counts_as_the_interface": false, "energy_eV": {"r2SCAN": 0.76}}, {"relaxed_in": "r2SCAN", "place": "the interior of PtSi", "sort": "in place of Si", "height_over_the_boundary_A": 9.4, "neighbours": "5 Pt at 2.18 to 2.44 Å", "replaces_atom": 242, "counts_as_the_interface": false, "energy_eV": {"r2SCAN": 1.01, "HSE06": 1.04}}], "change_in_an_electrons_potential_energy": {"about": "In r²SCAN, with the dopant on that lowest site: the median over the other atoms in slices of 4 Å, against the deep atoms of Si.", "height_over_the_boundary_A": [-29, -27, -22, -18, -14, -10, -6, -2, 2, 6, 10, 14], "eV": [0.0, 0.0, 0.0, 0.0, 0.0, 0.01, 0.01, 0.02, -0.04, -0.02, -0.01, -0.01]}, "structures": {"about": "Cartesian positions in Å, both relaxed in r²SCAN. The doped one has the lowest site at the interface, and began from PET-MAD's relaxed structure. Atoms count from 1.", "cell": [[7.6993, 7.6993, 0.0], [-7.6993, 7.6993, 0.0], [0.0, 0.0, 58.7705]], "boundary_z": 37.02, "held_atoms": [1, 2, 9, 10, 17, 18, 25, 26, 33, 34, 41, 42, 49, 50, 57, 58, 65, 66, 67, 68, 69, 70, 71, 72, 73, 74, 75, 76, 77, 78, 79, 80, 245, 246, 247, 248, 258, 259, 260, 261, 271, 272, 273, 274, 284, 285, 286, 287, 297, 298, 299, 300, 310, 311, 312, 313], "clean": ["Si 7.388 7.701 7.873", "Si 0.037 1.927 9.159", "Si -5.742 5.777 10.518", "Si -5.779 7.702 11.878", "Si 3.845 11.553 13.239", "Si -3.850 5.779 14.600", "Si -1.925 1.930 15.961", "Si -1.925 3.855 17.322", "Si -0.311 3.851 7.873", "Si 0.037 5.776 9.159", "Si -5.742 9.627 10.518", "Si 1.921 3.853 11.878", "Si -3.854 7.703 13.239", "Si -3.850 9.629 14.600", "Si -1.925 5.780 15.960", "Si -1.925 7.705 17.322", "Si 3.539 11.551 7.873", "Si -3.813 5.776 9.159", "Si -1.892 1.928 10.518", "Si -1.929 3.853 11.878", "Si 7.695 7.703 13.239", "Si -0.001 1.929 14.599", "Si -5.775 5.780 15.960", "Si -5.775 7.705 17.321", "Si -4.161 7.701 7.873", "Si -3.813 9.626 9.159", "Si -1.892 5.777 10.518", "Si -1.929 7.702 11.878", "Si -0.004 3.854 13.239", "Si 0.000 5.779 14.599", "Si 1.924 1.930 15.960", "Si 1.924 3.855 17.322", "Si 3.538 3.851 7.873", "Si 3.886 5.776 9.159", "Si -1.892 9.627 10.518", "Si -1.929 11.552 11.878", "Si -0.004 7.703 13.239", "Si -0.001 9.629 14.599", "Si 1.924 5.780 15.961", "Si 1.924 7.705 17.322", "Si 3.538 7.701 7.873", "Si 3.886 9.626 9.159", "Si -1.892 13.477 10.518", "Si 5.770 7.702 11.878", "Si -0.004 11.553 13.239", "Si -0.001 13.478 14.599", "Si 1.924 9.629 15.960", "Si 1.924 11.555 17.322", "Si -0.311 7.701 7.873", "Si 0.037 9.626 9.159", "Si 1.957 5.777 10.518", "Si 1.921 7.703 11.878", "Si 3.845 3.854 13.239", "Si 3.849 5.779 14.600", "Si -1.925 9.629 15.961", "Si -1.925 11.555 17.322", "Si -0.311 11.551 7.873", "Si 0.037 13.476 9.159", "Si 1.957 9.627 10.518", "Si 1.921 11.552 11.878", "Si 3.845 7.703 13.239", "Si 3.849 9.629 14.600", "Si 5.774 5.780 15.960", "Si 5.774 7.705 17.322", "H 5.915 7.701 7.670", "H -7.444 7.701 6.500", "H 0.256 3.851 6.500", "H -1.784 3.851 7.670", "H -3.594 3.851 6.500", "H 2.065 11.551 7.670", "H -3.594 7.701 6.500", "H -5.634 7.701 7.670", "H 2.065 3.851 7.670", "H -3.594 11.551 6.500", "H 4.105 7.701 6.500", "H 2.065 7.701 7.670", "H 0.256 7.701 6.500", "H -1.784 7.701 7.670", "H 0.256 11.551 6.500", "H -1.784 11.551 7.670", "Si 0.000 0.006 18.683", "Si 0.000 1.931 20.044", "Si -5.773 5.782 21.406", "Si -5.771 7.707 22.766", "Si -3.847 3.858 24.129", "Si -3.846 5.784 25.489", "Si -1.915 1.934 26.848", "Si -1.909 3.861 28.206", "Si 0.001 15.401 29.560", "Si 0.000 3.856 18.683", "Si 0.001 5.781 20.044", "Si 1.926 1.932 21.404", "Si 1.927 3.857 22.764", "Si -3.847 7.709 24.129", "Si -3.844 9.634 25.490", "Si -1.916 5.784 26.846", "Si -1.918 7.703 28.215", "Si 0.007 3.853 29.586", "Si -3.850 3.856 18.682", "Si -3.849 5.780 20.043", "Si -1.924 1.932 21.406", "Si -1.923 3.858 22.767", "Si 0.003 0.008 24.125", "Si 0.005 1.933 25.485", "Si -5.773 5.782 26.847", "Si -5.772 7.709 28.203", "Si 3.857 11.541 29.546", "Si -3.850 7.705 18.682", "Si -3.849 9.631 20.043", "Si -1.925 5.781 21.404", "Si -1.924 7.706 22.765", "Si 0.003 3.859 24.126", "Si 0.006 5.784 25.487", "Si 1.930 1.936 26.847", "Si 1.927 3.855 28.216", "Si -3.851 7.690 29.564", "Si 3.850 3.856 18.683", "Si 3.850 5.782 20.043", "Si -1.925 9.632 21.405", "Si -1.925 11.558 22.765", "Si 0.000 7.708 24.125", "Si -0.004 9.632 25.486", "Si 1.925 5.785 26.858", "Si 1.925 7.717 28.214", "Si 3.853 3.867 29.574", "Si 3.849 7.706 18.683", "Si 3.850 9.631 20.044", "Si 5.774 5.783 21.405", "Si 5.774 7.708 22.768", "Si -0.002 11.558 24.127", "Si 0.000 13.483 25.488", "Si 1.916 9.636 26.847", "Si 1.917 11.558 28.210", "Si 3.849 7.732 29.575", "Si 0.000 7.706 18.683", "Si 0.000 9.631 20.044", "Si 1.926 5.783 21.405", "Si 1.926 7.709 22.766", "Si 3.850 3.858 24.127", "Si 3.846 5.782 25.489", "Si -1.922 9.635 26.859", "Si -1.921 11.568 28.214", "Si 0.005 7.715 29.582", "Si 0.000 11.556 18.683", "Si 0.001 13.481 20.045", "Si 1.926 9.633 21.405", "Si 1.926 11.557 22.768", "Si 3.849 7.710 24.131", "Si 3.851 9.636 25.495", "Si 5.770 5.785 26.845", "Si 5.772 7.707 28.208", "Si -0.003 11.584 29.586", "Si -0.026 1.907 30.930", "Si 1.952 13.450 32.328", "Si -5.702 7.692 33.640", "Si -3.805 3.866 35.079", "Si -3.688 5.878 36.308", "Si 0.020 5.785 30.943", "Si -5.782 9.588 32.236", "Si 1.932 3.808 33.561", "Si -3.766 7.810 35.014", "Si -3.224 9.709 36.348", "Si -3.864 5.743 30.907", "Si 5.778 9.621 32.353", "Si -1.896 3.865 33.688", "Si -7.620 7.648 34.977", "Si 0.213 1.956 36.176", "Si -3.842 9.621 30.907", "Si -1.943 5.735 32.245", "Si -1.926 7.652 33.565", "Si 0.083 3.948 34.993", "Si 0.628 5.841 36.339", "Si 3.851 5.810 30.923", "Si -1.924 9.634 32.275", "Si -1.957 11.607 33.585", "Si -0.029 7.664 34.933", "Si -0.787 9.536 36.165", "Si 3.867 9.655 30.955", "Si 5.760 5.849 32.297", "Si 5.735 7.719 33.777", "Si -0.129 11.524 35.057", "Si -0.045 13.456 36.441", "Si 0.006 9.655 30.932", "Si 1.953 5.812 32.312", "Si 1.931 7.794 33.654", "Si 3.827 3.830 34.933", "Si 3.072 5.700 36.180", "Si 0.013 13.511 30.965", "Si 1.931 9.691 32.297", "Si 1.902 11.555 33.764", "Si 3.755 7.747 35.186", "Si 3.790 9.749 36.647", "Pt 0.093 6.270 38.673", "Pt 3.129 5.503 41.977", "Pt -2.775 11.153 42.594", "Pt 1.738 3.977 39.508", "Si 2.109 6.350 39.981", "Si 3.740 4.859 38.265", "Si -4.591 10.529 41.111", "Pt -3.806 10.092 38.690", "Pt -0.753 9.310 41.949", "Pt 1.087 7.320 42.585", "Pt -2.132 7.778 39.494", "Si -1.748 10.164 39.949", "Si -0.088 8.738 38.258", "Si -0.755 6.728 41.108", "Si 6.038 9.318 37.501", "Pt -2.739 3.463 39.058", "Pt 0.606 2.972 42.001", "Pt -5.290 8.627 42.569", "Pt -0.483 1.854 39.667", "Si -0.611 4.237 40.066", "Si 1.564 1.822 38.108", "Si -7.222 8.011 41.266", "Si 2.033 13.358 37.536", "Pt -6.547 7.315 39.065", "Pt -3.389 6.690 41.875", "Pt -1.451 4.789 42.484", "Si -4.453 7.938 39.997", "Si -2.215 5.683 38.151", "Si -3.489 4.249 41.149", "Pt 2.264 8.470 38.983", "Pt 5.771 8.152 41.946", "Pt -0.234 13.695 42.609", "Pt 4.494 6.758 39.697", "Si 4.357 9.133 40.195", "Si 6.459 7.060 38.195", "Si -2.095 13.064 41.233", "Pt -1.598 12.302 38.996", "Pt 1.892 11.986 41.955", "Pt 3.638 9.868 42.587", "Pt 0.654 10.643 39.713", "Si 0.496 13.011 40.188", "Si 2.595 11.126 38.342", "Si 1.773 9.237 41.227", "Si 1.165 4.891 43.258", "Pt -0.154 6.008 44.914", "Pt 3.211 5.586 47.955", "Pt -2.737 11.175 48.561", "Pt 1.944 4.250 45.627", "Si 1.220 4.907 49.340", "Si 1.852 6.658 46.273", "Si 3.841 4.803 44.258", "Si -4.641 10.587 47.260", "Pt -0.097 6.026 50.924", "Pt 1.828 4.101 51.614", "Si 1.853 6.643 52.270", "Si 3.778 4.718 50.268", "Si -2.737 8.671 43.203", "Pt -3.993 9.844 44.934", "Pt -0.635 9.436 47.956", "Pt 1.109 7.326 48.557", "Pt -1.909 8.081 45.610", "Si -2.631 8.755 49.337", "Si -2.002 10.489 46.275", "Si -0.016 8.648 44.250", "Si -0.800 6.741 47.256", "Pt -3.946 9.876 50.924", "Pt -2.021 7.951 51.614", "Si -1.996 10.492 52.270", "Si -0.071 8.567 50.268", "Si -1.404 2.366 43.216", "Pt -2.714 3.455 44.885", "Pt 0.645 3.017 47.959", "Pt -5.308 8.605 48.561", "Pt -0.613 1.698 45.609", "Si -1.346 2.341 49.339", "Si -0.722 4.101 46.263", "Si 1.294 2.256 44.241", "Si -7.219 8.039 47.262", "Pt -2.663 3.460 50.924", "Pt -0.738 1.535 51.614", "Si -0.713 4.076 52.270", "Si 1.212 2.151 50.268", "Si -5.297 6.191 43.237", "Pt -6.585 7.283 44.915", "Pt -3.208 6.861 47.957", "Pt -1.457 4.755 48.557", "Pt -4.468 5.541 45.592", "Si -5.197 6.188 49.341", "Si -4.574 7.943 46.271", "Si -2.571 6.098 44.188", "Si -3.363 4.194 47.247", "Pt -6.513 7.309 50.924", "Pt -4.588 5.385 51.614", "Si -4.563 7.926 52.270", "Si -2.638 6.001 50.268", "Si 3.737 7.454 43.221", "Pt 2.404 8.555 44.925", "Pt 5.777 8.159 47.954", "Pt -0.178 13.740 48.551", "Pt 4.525 6.826 45.604", "Si 3.786 7.479 49.333", "Si 4.422 9.238 46.248", "Si 6.399 7.413 44.230", "Si -2.083 13.161 47.250", "Pt 2.470 8.593 50.924", "Pt 4.395 6.668 51.614", "Si 4.420 9.209 52.270", "Si 6.345 7.284 50.268", "Si -0.152 11.267 43.215", "Pt -1.460 12.380 44.933", "Pt 1.931 12.009 47.949", "Pt 3.676 9.900 48.542", "Pt 0.671 10.666 45.599", "Si -0.060 11.325 49.337", "Si 0.550 13.070 46.258", "Si 2.553 11.247 44.225", "Si 1.770 9.313 47.250", "Pt -1.380 12.442 50.924", "Pt 0.545 10.517 51.614", "Si 0.570 13.059 52.270", "Si 2.495 11.134 50.268"], "doped": ["Si 7.388 7.701 7.990", "Si 0.037 1.927 9.276", "Si -5.740 5.789 10.636", "Si -5.770 7.717 11.996", "Si 3.855 11.576 13.356", "Si -3.835 5.805 14.718", "Si -1.908 1.966 16.079", "Si -1.903 3.894 17.441", "Si -0.311 3.851 7.990", "Si 0.037 5.776 9.275", "Si -5.740 9.638 10.636", "Si 1.929 3.867 11.996", "Si -3.844 7.727 13.356", "Si -3.835 9.655 14.718", "Si -1.908 5.815 16.079", "Si -1.903 7.743 17.441", "Si 3.539 11.551 7.990", "Si -3.813 5.776 9.275", "Si -1.891 1.939 10.635", "Si -1.921 3.867 11.995", "Si 7.705 7.727 13.356", "Si 0.015 1.955 14.718", "Si -5.758 5.815 16.079", "Si -5.752 7.743 17.441", "Si -4.161 7.701 7.990", "Si -3.813 9.626 9.275", "Si -1.890 5.789 10.635", "Si -1.921 7.717 11.995", "Si 0.006 3.877 13.356", "Si 0.015 5.805 14.718", "Si 1.941 1.965 16.079", "Si 1.947 3.894 17.441", "Si 3.538 3.851 7.990", "Si 3.886 5.776 9.275", "Si -1.890 9.638 10.635", "Si -1.921 11.566 11.995", "Si 0.006 7.727 13.356", "Si 0.014 9.655 14.718", "Si 1.941 5.815 16.079", "Si 1.947 7.743 17.441", "Si 3.538 7.701 7.990", "Si 3.886 9.626 9.275", "Si -1.891 13.488 10.635", "Si 5.778 7.717 11.995", "Si 0.006 11.576 13.356", "Si 0.014 13.505 14.718", "Si 1.941 9.665 16.079", "Si 1.947 11.593 17.440", "Si -0.311 7.701 7.990", "Si 0.037 9.626 9.275", "Si 1.959 5.789 10.635", "Si 1.929 7.717 11.995", "Si 3.856 3.877 13.356", "Si 3.864 5.805 14.718", "Si -1.908 9.665 16.079", "Si -1.903 11.593 17.441", "Si -0.311 11.551 7.990", "Si 0.037 13.476 9.276", "Si 1.959 9.638 10.635", "Si 1.929 11.566 11.996", "Si 3.855 7.727 13.356", "Si 3.864 9.655 14.718", "Si 5.791 5.815 16.079", "Si 5.796 7.743 17.441", "H 5.915 7.701 7.787", "H -7.444 7.701 6.617", "H 0.256 3.851 6.617", "H -1.784 3.851 7.787", "H -3.594 3.851 6.617", "H 2.065 11.551 7.787", "H -3.594 7.701 6.617", "H -5.634 7.701 7.787", "H 2.065 3.851 7.787", "H -3.594 11.551 6.617", "H 4.105 7.701 6.617", "H 2.065 7.701 7.787", "H 0.256 7.701 6.617", "H -1.784 7.701 7.787", "H 0.256 11.551 6.617", "H -1.784 11.551 7.787", "Si 0.024 0.054 18.801", "Si 0.029 1.981 20.163", "Si -5.743 5.842 21.527", "Si -5.737 7.771 22.887", "Si -3.810 3.930 24.247", "Si -3.802 5.858 25.606", "Si -1.878 2.018 26.975", "Si -1.869 3.951 28.331", "Si 0.051 15.493 29.667", "Si 0.024 3.904 18.802", "Si 0.030 5.832 20.164", "Si 1.956 1.991 21.523", "Si 1.962 3.918 22.885", "Si -3.808 7.780 24.247", "Si -3.800 9.708 25.609", "Si -1.874 5.866 26.964", "Si -1.869 7.785 28.335", "Si 0.058 3.943 29.696", "Si -3.826 3.904 18.802", "Si -3.820 5.831 20.164", "Si -1.893 1.992 21.525", "Si -1.886 3.919 22.887", "Si 0.040 0.083 24.248", "Si 0.047 2.008 25.615", "Si -5.724 5.870 26.968", "Si -5.710 7.796 28.332", "Si 3.895 11.646 29.675", "Si -3.826 7.753 18.802", "Si -3.819 9.681 20.163", "Si -1.893 5.840 21.524", "Si -1.887 7.769 22.884", "Si 0.041 3.928 24.250", "Si 0.049 5.857 25.608", "Si 1.981 2.017 26.971", "Si 1.983 3.941 28.338", "Si -3.785 7.785 29.704", "Si 3.874 3.904 18.802", "Si 3.879 5.832 20.165", "Si -1.893 9.692 21.525", "Si -1.887 11.620 22.887", "Si 0.038 7.779 24.247", "Si 0.039 9.705 25.611", "Si 1.971 5.867 26.977", "Si 1.979 7.800 28.334", "Si 3.912 3.972 29.701", "Si 3.873 7.753 18.803", "Si 3.879 9.682 20.164", "Si 5.806 5.843 21.526", "Si 5.811 7.771 22.889", "Si 0.037 11.630 24.252", "Si 0.044 13.562 25.612", "Si 1.964 9.719 26.969", "Si 1.966 11.648 28.328", "Si 3.892 7.819 29.715", "Si 0.024 7.753 18.802", "Si 0.030 9.682 20.163", "Si 1.956 5.842 21.526", "Si 1.961 7.772 22.887", "Si 3.888 3.929 24.246", "Si 3.888 5.856 25.606", "Si -1.880 9.717 26.982", "Si -1.873 11.657 28.333", "Si 0.059 7.808 29.695", "Si 0.024 11.604 18.802", "Si 0.030 13.532 20.164", "Si 1.955 9.693 21.525", "Si 1.960 11.619 22.889", "Si 3.886 7.782 24.251", "Si 3.893 9.711 25.613", "Si 5.812 5.871 26.965", "Si 5.810 7.792 28.334", "Si 0.048 11.681 29.702", "Si 0.028 1.997 31.034", "Si 1.972 13.582 32.463", "Si -5.695 7.842 33.766", "Si -3.720 3.973 35.072", "Si -3.579 5.964 36.303", "Si 0.086 5.879 31.046", "Si -5.717 9.696 32.325", "Si 1.960 3.876 33.692", "Si -3.712 7.914 35.055", "Si -3.186 9.778 36.401", "Si -3.816 5.842 31.057", "Si 5.827 9.719 32.449", "Si -1.757 3.943 33.790", "Si -7.567 8.052 35.173", "B 0.205 2.072 36.273", "Si -3.763 9.734 31.035", "Si -1.859 5.817 32.354", "Si -1.854 7.751 33.643", "Si 0.163 3.803 35.212", "Si 0.648 5.841 36.382", "Si 3.908 5.901 31.080", "Si -1.836 9.764 32.415", "Si -1.849 11.747 33.761", "Si 0.024 7.733 35.028", "Si -0.749 9.621 36.260", "Si 3.907 9.759 31.077", "Si 5.837 5.972 32.445", "Si 5.816 7.853 33.916", "Si -0.032 11.696 35.311", "Si 0.039 13.845 36.614", "Si 0.064 9.753 31.042", "Si 1.994 5.893 32.453", "Si 1.989 7.891 33.774", "Si 3.886 3.919 35.014", "Si 3.101 5.771 36.262", "Si 0.059 13.613 31.077", "Si 1.969 9.797 32.426", "Si 1.933 11.684 33.883", "Si 3.819 7.844 35.309", "Si 3.879 9.918 36.651", "Pt 0.085 6.246 38.715", "Pt 3.126 5.493 41.996", "Pt -2.815 11.105 42.579", "Pt 1.685 3.909 39.476", "Si 2.112 6.243 39.982", "Si 3.732 4.811 38.306", "Si -4.640 10.487 41.098", "Pt -3.876 10.013 38.720", "Pt -0.771 9.288 41.948", "Pt 1.061 7.292 42.611", "Pt -2.145 7.758 39.518", "Si -1.800 10.152 39.967", "Si -0.118 8.702 38.316", "Si -0.769 6.696 41.126", "Si 6.221 9.545 37.370", "Pt -2.748 3.430 39.003", "Pt 0.574 2.930 41.977", "Pt -5.323 8.580 42.532", "Pt -0.526 1.733 39.668", "Si -0.649 4.179 40.074", "Si 1.387 1.852 37.942", "Si -7.229 7.916 41.221", "Si 2.198 13.331 37.551", "Pt -6.558 7.229 38.950", "Pt -3.430 6.649 41.847", "Pt -1.472 4.763 42.485", "Si -4.493 7.889 39.947", "Si -2.184 5.663 38.154", "Si -3.499 4.220 41.117", "Pt 2.211 8.393 39.077", "Pt 5.753 8.131 41.954", "Pt -0.239 13.672 42.622", "Pt 4.482 6.754 39.720", "Si 4.330 9.127 40.194", "Si 6.268 7.338 38.223", "Si -2.115 13.055 41.276", "Pt -1.602 12.282 39.082", "Pt 1.882 11.952 41.959", "Pt 3.635 9.859 42.587", "Pt 0.648 10.613 39.717", "Si 0.490 12.977 40.211", "Si 2.567 11.091 38.321", "Si 1.747 9.217 41.268", "Si 1.142 4.854 43.243", "Pt -0.173 5.975 44.915", "Pt 3.194 5.567 47.956", "Pt -2.748 11.167 48.551", "Pt 1.920 4.218 45.615", "Si 1.207 4.894 49.338", "Si 1.836 6.633 46.266", "Si 3.829 4.765 44.264", "Si -4.654 10.574 47.251", "Pt -0.097 6.026 50.924", "Pt 1.828 4.101 51.614", "Si 1.853 6.643 52.271", "Si 3.778 4.718 50.268", "Si -2.765 8.632 43.189", "Pt -4.022 9.813 44.912", "Pt -0.653 9.421 47.952", "Pt 1.098 7.317 48.551", "Pt -1.927 8.063 45.601", "Si -2.642 8.742 49.335", "Si -2.025 10.468 46.263", "Si -0.031 8.633 44.257", "Si -0.811 6.727 47.250", "Pt -3.946 9.876 50.924", "Pt -2.021 7.951 51.614", "Si -1.996 10.492 52.271", "Si -0.071 8.567 50.268", "Si -1.420 2.339 43.224", "Pt -2.724 3.439 44.891", "Pt 0.629 2.996 47.959", "Pt -5.309 8.599 48.560", "Pt -0.631 1.675 45.613", "Si -1.359 2.326 49.339", "Si -0.737 4.080 46.270", "Si 1.270 2.213 44.222", "Si -7.227 8.030 47.264", "Pt -2.663 3.460 50.924", "Pt -0.738 1.535 51.614", "Si -0.713 4.076 52.271", "Si 1.212 2.151 50.268", "Si -5.311 6.159 43.245", "Pt -6.598 7.265 44.916", "Pt -3.221 6.843 47.955", "Pt -1.460 4.748 48.561", "Pt -4.483 5.520 45.596", "Si -5.209 6.177 49.339", "Si -4.591 7.923 46.270", "Si -2.595 6.078 44.177", "Si -3.370 4.185 47.253", "Pt -6.513 7.309 50.924", "Pt -4.588 5.385 51.614", "Si -4.563 7.926 52.271", "Si -2.638 6.001 50.268", "Si 3.730 7.440 43.233", "Pt 2.393 8.538 44.928", "Pt 5.759 8.137 47.957", "Pt -0.180 13.735 48.551", "Pt 4.503 6.800 45.611", "Si 3.771 7.465 49.333", "Si 4.408 9.221 46.251", "Si 6.383 7.388 44.239", "Si -2.089 13.148 47.251", "Pt 2.470 8.593 50.924", "Pt 4.395 6.668 51.614", "Si 4.420 9.209 52.271", "Si 6.345 7.284 50.268", "Si -0.166 11.242 43.220", "Pt -1.473 12.361 44.926", "Pt 1.914 11.991 47.952", "Pt 3.673 9.896 48.544", "Pt 0.659 10.646 45.605", "Si -0.076 11.311 49.335", "Si 0.536 13.054 46.259", "Si 2.543 11.224 44.235", "Si 1.762 9.302 47.256", "Pt -1.380 12.442 50.924", "Pt 0.545 10.517 51.614", "Si 0.570 13.059 52.271", "Si 2.495 11.134 50.268"]}, "notes_on_the_results": {"warnings": ["In r²SCAN the Fermi level of the clean and doped cells lies at or past a band edge of Si. Carriers then limit the shift, which depends on the method's gap and the slab's thickness.", "Inside PtSi, r²SCAN puts B 0.25 eV lower in place of Pt, so the main value from there isn't counted from its lowest site."]}, "run_times": ["r²SCAN relaxation in our DFT code, 41 runs (313 to 314 atoms): 561 to 1,313 s each on 16 vCPUs (AMD EPYC).", "search of the dopant's sites with the learned potential PET-MAD (313 atoms): 2,779 s on 16 vCPUs (AMD EPYC).", "r²SCAN single point in our DFT code, 14 runs (2 to 313 atoms): 3 to 452 s each on 16 vCPUs (AMD EPYC).", "run in our DFT code that needed a larger machine (313 atoms): 740 s on 16 vCPUs (AMD EPYC).", "r²SCAN relaxation in our DFT code (313 atoms): 390 s on 32 vCPUs (AMD EPYC).", "r²SCAN single point in our DFT code, 13 runs (313 atoms): 388 to 2,837 s each on 32 vCPUs (AMD EPYC).", "HSE06 single point in our DFT code, 12 runs (313 atoms): 299 to 975 s each on 60 vCPUs (AMD EPYC, Intel Xeon).", "r²SCAN band edges of a bulk crystal in our DFT code, 2 runs (2 atoms): 5 s each on 16 vCPUs (AMD EPYC).", "HSE06 band edges of a bulk crystal in our DFT code (2 atoms): 7 s on 16 vCPUs (AMD EPYC)."]}